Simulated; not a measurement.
{"series": "Wet etching of Si(SiH₃)F₂–H, with 3 further water molecules", "what_changes": "the etchant", "about": "These values are gathered from the members' own records, and the series may have further members that aren't given here. A pair of members is compared in the methods that have both. The methods disagree on it if two put it in opposite orders, each by more than any stated margin, and it's otherwise too close to tell if one is within that margin. Signs are counted likewise. A percentage is null where the mean size is within the margin. Agreement between methods doesn't show that they're right.", "quantities": [{"quantity": "the free-energy barrier at 25 °C, in kJ/mol, as the largest rise from the separate reactants, their complex or an intermediate", "methods_and_checks": ["Each cluster is a free molecule, whose name gives the bond that breaks after a dash, or as atoms 1 and 2 of its SMILES, and one step's rate isn't a film's etch rate. The functionals' values are def2-TZVPD single points by PySCF 2.15.1, in SMD water unless another continuum is named, on B3LYP-D4's structures, which a learned potential proposed, and with B3LYP-D4's vibrations. Any CCSD(T) is Psi4 1.11's DLPNO, with MP2's correction to the basis limit and ωB97M-V's solvation. The separate reactants are the cluster alone, and the etchant with its waters, each at 1 mol/L but for water, which is pure. Every method's barrier is along the path whose top is the lowest found by ωB97M-V, though it may start from a minimum beside that path, and every method's highest free energy is on that same path, which needn't be the lowest by the other methods. These calculations missed their check against measurements. ωB97M-V's barriers are 13 kJ/mol (17%) off on average for molecules in water, and order 49 of 53 clearly different pairs rightly, but its differences are about as far off as the measured ones are large. Against films' etch rates it's 27 kJ/mol (30%) off for Si, Ge and their compounds, and 44 (54%) too low for metals' oxides. It orders only 24 of 35 clear pairs of films rightly, and wrongly makes nitride faster than silica in dilute HF, and Ge slower than Si in H₂O₂.", {"for": ["OH⁻", "H₃O⁺ (hydrolysis)", "water, helped by H₃PO₄", "water, helped by NH₃", "OH⁻ with N(CH₃)₄⁺"], "about": "Water's own path also runs in such a bath, so a barrier above water's doesn't mean that this etchant slows the step."}, {"for": ["H₃O⁺ (hydrolysis)"], "about": "H₃O⁺ has to stay beside the bond, and one of its own few waters attacks, so its barrier is probably higher than in a bath. "}, {"for": ["HF with H₃O⁺", "F⁻ with NH₄⁺", "HF₂⁻ with NH₄⁺", "OH⁻ with N(CH₃)₄⁺", "H₂O₂ with HF, as an oxidant", "H₂O₂ with F⁻, as an oxidant", "H₂O₂ with NH₃, as an oxidant", "H₂O₂ with HCl, as an oxidant", "peracetic acid with HF, as an oxidant", "H₂SO₅, as an oxidant"], "about": "The etchant's parts start together, and the cost of bringing them together from a dilute bath is left out."}, {"for": ["H₂O₂, as an oxidant", "HO₂⁻, as an oxidant", "peracetic acid, as an oxidant", "H₂O₂ with HF, as an oxidant", "H₂O₂ with F⁻, as an oxidant", "H₂O₂ with NH₃, as an oxidant", "H₂O₂ with HCl, as an oxidant", "peracetic acid with HF, as an oxidant", "H₂SO₅, as an oxidant"], "about": "In our oxidations by peroxides, ωB97M-V is on average 14 kJ/mol (about 12% of the barrier) above CCSD(T) at 100 highest saddles whose O–O is over 1.7 Å, by up to 49, but on average level with it at 292 shorter ones. So a barrier with a long O–O is probably too high, and its choice between two mechanisms with unlike O–O lengths is unreliable."}, {"for": ["H₂O₂, as an oxidant", "HO₂⁻, as an oxidant", "peracetic acid, as an oxidant", "H₂O₂ with HF, as an oxidant", "H₂O₂ with F⁻, as an oxidant", "H₂O₂ with NH₃, as an oxidant", "H₂O₂ with HCl, as an oxidant", "peracetic acid with HF, as an oxidant", "H₂SO₅, as an oxidant", "ClO⁻, as an oxidant"], "about": "The products' complex is the lowest oxidised form that was found, which may lie further steps beyond the last saddle."}, {"for": ["ClO⁻, as an oxidant"], "about": "The search sought only the transfer of the oxidant's O, and not of its Cl, which may be much faster."}], "members": [{"member": "water", "note": "Associative.", "ωB97M-V": 64.4, "PBE0-D3(BJ)": 53.8, "r²SCAN-D4": 38.8, "LC-ωPBE-D3(BJ)": 64.8, "CCSD(T)": 74.6, "ωB97M-V in C-PCM": 70.1}, {"member": "OH⁻", "note": "Associative.", "ωB97M-V": 77.8, "PBE0-D3(BJ)": 62.6, "r²SCAN-D4": 50.2, "LC-ωPBE-D3(BJ)": 79.3, "CCSD(T)": 80.2, "ωB97M-V in C-PCM": 74.2}, {"member": "H₃O⁺ (hydrolysis)", "note": "Associative.", "PBE0-D3(BJ)": 90.8, "r²SCAN-D4": 77.8, "LC-ωPBE-D3(BJ)": 101.5, "CCSD(T)": 113.7, "ωB97M-V in C-PCM": 115.7}, {"member": "HF", "note": "Associative.", "ωB97M-V": 51.4, "PBE0-D3(BJ)": 45.9, "r²SCAN-D4": 30.1, "LC-ωPBE-D3(BJ)": 56.3, "CCSD(T)": 58.6, "ωB97M-V in C-PCM": 57.8}, {"member": "F⁻", "note": "Associative.", "ωB97M-V": 92.7, "PBE0-D3(BJ)": 91.4, "r²SCAN-D4": 86.7, "LC-ωPBE-D3(BJ)": 92.0, "CCSD(T)": 100.0, "ωB97M-V in C-PCM": 89.8}, {"member": "HF₂⁻", "note": "Associative.", "ωB97M-V": 39.4, "PBE0-D3(BJ)": 39.8, "r²SCAN-D4": 29.4, "LC-ωPBE-D3(BJ)": 50.0, "CCSD(T)": 55.7, "ωB97M-V in C-PCM": 40.5}, {"member": "HF with H₃O⁺", "note": "Associative. Its zero leaves out the coming together of HF and H₃O⁺ from a dilute bath, whose free energy is +21 kJ/mol by ωB97M-V at 1 mol/L, from three waters round each.", "ωB97M-V": 66.7, "PBE0-D3(BJ)": 65.0, "r²SCAN-D4": 49.6, "LC-ωPBE-D3(BJ)": 73.4, "CCSD(T)": 73.6, "ωB97M-V in C-PCM": 80.1}, {"member": "F⁻ with NH₄⁺", "note": "Associative. Its zero leaves out the coming together of F⁻ and NH₄⁺ from a dilute bath, whose free energy is −6 kJ/mol by ωB97M-V at 1 mol/L, from three waters round each.", "ωB97M-V": 89.6, "PBE0-D3(BJ)": 81.7, "r²SCAN-D4": 70.7, "LC-ωPBE-D3(BJ)": 88.4, "ωB97M-V in C-PCM": 93.4}, {"member": "HF₂⁻ with NH₄⁺", "note": "Associative. Its zero leaves out the coming together of HF₂⁻ and NH₄⁺ from a dilute bath, whose free energy is +11 kJ/mol by ωB97M-V at 1 mol/L, from three waters round each.", "ωB97M-V": 37.6, "PBE0-D3(BJ)": 40.0, "r²SCAN-D4": 30.8, "LC-ωPBE-D3(BJ)": 45.4, "CCSD(T)": 45.2, "ωB97M-V in C-PCM": 43.3}, {"member": "water, helped by H₃PO₄", "note": "Associative.", "ωB97M-V": 72.0, "PBE0-D3(BJ)": 58.0, "r²SCAN-D4": 45.4, "LC-ωPBE-D3(BJ)": 69.3, "ωB97M-V in C-PCM": 71.8}, {"member": "water, helped by NH₃", "note": "Associative.", "ωB97M-V": 62.4, "PBE0-D3(BJ)": 50.3, "r²SCAN-D4": 39.8, "LC-ωPBE-D3(BJ)": 65.2, "CCSD(T)": 61.3, "ωB97M-V in C-PCM": 57.2}, {"member": "OH⁻ with N(CH₃)₄⁺", "note": "Associative. Its zero leaves out the coming together of C₄H₁₂N⁺ and OH⁻ from a dilute bath, whose free energy is +6 kJ/mol by ωB97M-V at 1 mol/L, from three waters round each. Its record lists a doubt.", "ωB97M-V": 66.0, "PBE0-D3(BJ)": 56.0, "r²SCAN-D4": 49.1, "LC-ωPBE-D3(BJ)": 68.7, "ωB97M-V in C-PCM": 67.5}, {"member": "NH₂O⁻", "note": "Associative.", "ωB97M-V": 59.5, "PBE0-D3(BJ)": 52.2, "r²SCAN-D4": 40.1, "LC-ωPBE-D3(BJ)": 58.0, "CCSD(T)": 67.7, "ωB97M-V in C-PCM": 61.2}, {"member": "H₂O₂, as an oxidant", "note": "Oxidation in several steps.", "ωB97M-V": 97.2, "PBE0-D3(BJ)": 73.9, "r²SCAN-D4": 32.4, "LC-ωPBE-D3(BJ)": 116.1, "CCSD(T)": 94.4, "ωB97M-V in C-PCM": 104.0}, {"member": "HO₂⁻, as an oxidant", "note": "Oxidation in several steps.", "ωB97M-V": 74.0, "PBE0-D3(BJ)": 66.7, "r²SCAN-D4": 65.1, "LC-ωPBE-D3(BJ)": 93.1, "CCSD(T)": 62.2, "ωB97M-V in C-PCM": 78.2}, {"member": "peracetic acid, as an oxidant", "note": "Oxidation in several steps.", "ωB97M-V": 76.2, "PBE0-D3(BJ)": 57.3, "r²SCAN-D4": 22.6, "LC-ωPBE-D3(BJ)": 92.7, "ωB97M-V in C-PCM": 85.7}, {"member": "H₂O₂ with HF, as an oxidant", "note": "Oxidation in several steps. Its zero leaves out the coming together of HF and H₂O₂ from a dilute bath, whose free energy is +10 kJ/mol by ωB97M-V at 1 mol/L, from three waters round each.", "ωB97M-V": 84.9, "PBE0-D3(BJ)": 70.2, "r²SCAN-D4": 39.3, "LC-ωPBE-D3(BJ)": 95.9, "CCSD(T)": 87.3, "ωB97M-V in C-PCM": 92.0}, {"member": "H₂O₂ with F⁻, as an oxidant", "note": "Oxidation in several steps. Its zero leaves out the coming together of F⁻ and H₂O₂ from a dilute bath, whose free energy is −6 kJ/mol by ωB97M-V at 1 mol/L, from three waters round each.", "ωB97M-V": 84.1, "PBE0-D3(BJ)": 58.7, "r²SCAN-D4": 43.0, "LC-ωPBE-D3(BJ)": 102.2, "CCSD(T)": 74.0, "ωB97M-V in C-PCM": 79.2}, {"member": "H₂O₂ with NH₃, as an oxidant", "note": "Oxidation in several steps. Its zero leaves out the coming together of NH₃ and H₂O₂ from a dilute bath, whose free energy is +3 kJ/mol by ωB97M-V at 1 mol/L, from three waters round each.", "ωB97M-V": 77.5, "PBE0-D3(BJ)": 52.6, "r²SCAN-D4": 46.3, "LC-ωPBE-D3(BJ)": 99.2, "CCSD(T)": 50.8, "ωB97M-V in C-PCM": 74.7}, {"member": "H₂O₂ with HCl, as an oxidant", "note": "Oxidation in several steps. Its zero leaves out the coming together of Cl⁻, H₃O⁺ and H₂O₂ from a dilute bath, whose free energy is +42 kJ/mol by ωB97M-V at 1 mol/L, from three waters round each.", "ωB97M-V": 102.5, "PBE0-D3(BJ)": 89.1, "r²SCAN-D4": 56.9, "LC-ωPBE-D3(BJ)": 120.1, "CCSD(T)": 100.8, "ωB97M-V in C-PCM": 109.7}, {"member": "peracetic acid with HF, as an oxidant", "note": "Oxidation in several steps. Its zero leaves out the coming together of C₂H₄O₃ and HF from a dilute bath, whose free energy is +7 kJ/mol by ωB97M-V at 1 mol/L, from three waters round each.", "ωB97M-V": 77.7, "PBE0-D3(BJ)": 58.4, "r²SCAN-D4": 26.9, "LC-ωPBE-D3(BJ)": 91.1, "ωB97M-V in C-PCM": 88.1}, {"member": "H₂SO₅, as an oxidant", "note": "Oxidation in several steps. Its zero leaves out the coming together of HSO₅⁻ and H₃O⁺ from a dilute bath, whose free energy is +20 kJ/mol by ωB97M-V at 1 mol/L, from three waters round each.", "ωB97M-V": 97.1, "PBE0-D3(BJ)": 80.9, "r²SCAN-D4": 53.8, "LC-ωPBE-D3(BJ)": 110.7, "ωB97M-V in C-PCM": 112.2}, {"member": "ClO⁻, as an oxidant", "note": "Oxidation in several steps.", "ωB97M-V": 56.8, "PBE0-D3(BJ)": 48.8, "r²SCAN-D4": 46.7, "LC-ωPBE-D3(BJ)": 74.6, "CCSD(T)": 45.9, "ωB97M-V in C-PCM": 56.1}]}, {"quantity": "the path's highest free energy above the separate reactants at 25 °C, in kJ/mol", "methods_and_checks": ["Each cluster is a free molecule, whose name gives the bond that breaks after a dash, or as atoms 1 and 2 of its SMILES, and one step's rate isn't a film's etch rate. The functionals' values are def2-TZVPD single points by PySCF 2.15.1, in SMD water unless another continuum is named, on B3LYP-D4's structures, which a learned potential proposed, and with B3LYP-D4's vibrations. Any CCSD(T) is Psi4 1.11's DLPNO, with MP2's correction to the basis limit and ωB97M-V's solvation. The separate reactants are the cluster alone, and the etchant with its waters, each at 1 mol/L but for water, which is pure. Every method's barrier is along the path whose top is the lowest found by ωB97M-V, though it may start from a minimum beside that path, and every method's highest free energy is on that same path, which needn't be the lowest by the other methods. These calculations missed their check against measurements. ωB97M-V's barriers are 13 kJ/mol (17%) off on average for molecules in water, and order 49 of 53 clearly different pairs rightly, but its differences are about as far off as the measured ones are large. Against films' etch rates it's 27 kJ/mol (30%) off for Si, Ge and their compounds, and 44 (54%) too low for metals' oxides. It orders only 24 of 35 clear pairs of films rightly, and wrongly makes nitride faster than silica in dilute HF, and Ge slower than Si in H₂O₂.", {"for": ["OH⁻", "H₃O⁺ (hydrolysis)", "water, helped by H₃PO₄", "water, helped by NH₃", "OH⁻ with N(CH₃)₄⁺"], "about": "Water's own path also runs in such a bath, so a barrier above water's doesn't mean that this etchant slows the step."}, {"for": ["H₃O⁺ (hydrolysis)"], "about": "H₃O⁺ has to stay beside the bond, and one of its own few waters attacks, so its barrier is probably higher than in a bath. "}, {"for": ["HF with H₃O⁺", "F⁻ with NH₄⁺", "HF₂⁻ with NH₄⁺", "OH⁻ with N(CH₃)₄⁺", "H₂O₂ with HF, as an oxidant", "H₂O₂ with F⁻, as an oxidant", "H₂O₂ with NH₃, as an oxidant", "H₂O₂ with HCl, as an oxidant", "peracetic acid with HF, as an oxidant", "H₂SO₅, as an oxidant"], "about": "The etchant's parts start together, and the cost of bringing them together from a dilute bath is left out."}, {"for": ["H₂O₂, as an oxidant", "HO₂⁻, as an oxidant", "peracetic acid, as an oxidant", "H₂O₂ with HF, as an oxidant", "H₂O₂ with F⁻, as an oxidant", "H₂O₂ with NH₃, as an oxidant", "H₂O₂ with HCl, as an oxidant", "peracetic acid with HF, as an oxidant", "H₂SO₅, as an oxidant"], "about": "In our oxidations by peroxides, ωB97M-V is on average 14 kJ/mol (about 12% of the barrier) above CCSD(T) at 100 highest saddles whose O–O is over 1.7 Å, by up to 49, but on average level with it at 292 shorter ones. So a barrier with a long O–O is probably too high, and its choice between two mechanisms with unlike O–O lengths is unreliable."}, {"for": ["H₂O₂, as an oxidant", "HO₂⁻, as an oxidant", "peracetic acid, as an oxidant", "H₂O₂ with HF, as an oxidant", "H₂O₂ with F⁻, as an oxidant", "H₂O₂ with NH₃, as an oxidant", "H₂O₂ with HCl, as an oxidant", "peracetic acid with HF, as an oxidant", "H₂SO₅, as an oxidant", "ClO⁻, as an oxidant"], "about": "The products' complex is the lowest oxidised form that was found, which may lie further steps beyond the last saddle."}, {"for": ["ClO⁻, as an oxidant"], "about": "The search sought only the transfer of the oxidant's O, and not of its Cl, which may be much faster."}], "members": [{"member": "water", "ωB97M-V": 64.4, "PBE0-D3(BJ)": 53.8, "r²SCAN-D4": 38.8, "LC-ωPBE-D3(BJ)": 64.8, "CCSD(T)": 74.6, "ωB97M-V in C-PCM": 70.1}, {"member": "OH⁻", "ωB97M-V": 33.6, "PBE0-D3(BJ)": 36.7, "r²SCAN-D4": 32.3, "LC-ωPBE-D3(BJ)": 36.7, "CCSD(T)": 37.0, "ωB97M-V in C-PCM": 39.2}, {"member": "H₃O⁺ (hydrolysis)", "PBE0-D3(BJ)": 90.8, "r²SCAN-D4": 77.8, "LC-ωPBE-D3(BJ)": 101.5, "CCSD(T)": 113.7, "ωB97M-V in C-PCM": 115.7}, {"member": "HF", "ωB97M-V": 51.4, "PBE0-D3(BJ)": 45.9, "r²SCAN-D4": 30.1, "LC-ωPBE-D3(BJ)": 56.3, "CCSD(T)": 58.6, "ωB97M-V in C-PCM": 57.8}, {"member": "F⁻", "ωB97M-V": 77.5, "PBE0-D3(BJ)": 82.0, "r²SCAN-D4": 72.5, "LC-ωPBE-D3(BJ)": 83.5, "CCSD(T)": 91.1, "ωB97M-V in C-PCM": 70.8}, {"member": "HF₂⁻", "ωB97M-V": 39.4, "PBE0-D3(BJ)": 39.8, "r²SCAN-D4": 27.5, "LC-ωPBE-D3(BJ)": 50.0, "CCSD(T)": 55.7, "ωB97M-V in C-PCM": 40.5}, {"member": "HF with H₃O⁺", "ωB97M-V": 66.7, "PBE0-D3(BJ)": 65.0, "r²SCAN-D4": 49.6, "LC-ωPBE-D3(BJ)": 73.4, "CCSD(T)": 73.6, "ωB97M-V in C-PCM": 80.1}, {"member": "F⁻ with NH₄⁺", "ωB97M-V": 79.9, "PBE0-D3(BJ)": 75.4, "r²SCAN-D4": 62.0, "LC-ωPBE-D3(BJ)": 84.7, "ωB97M-V in C-PCM": 79.1}, {"member": "HF₂⁻ with NH₄⁺", "ωB97M-V": 32.5, "PBE0-D3(BJ)": 36.6, "r²SCAN-D4": 29.9, "LC-ωPBE-D3(BJ)": 41.1, "CCSD(T)": 45.2, "ωB97M-V in C-PCM": 42.3}, {"member": "water, helped by H₃PO₄", "ωB97M-V": 72.0, "PBE0-D3(BJ)": 58.0, "r²SCAN-D4": 45.4, "LC-ωPBE-D3(BJ)": 69.3, "ωB97M-V in C-PCM": 71.8}, {"member": "water, helped by NH₃", "ωB97M-V": 40.5, "PBE0-D3(BJ)": 29.6, "r²SCAN-D4": 23.2, "LC-ωPBE-D3(BJ)": 40.7, "CCSD(T)": 52.3, "ωB97M-V in C-PCM": 42.4}, {"member": "OH⁻ with N(CH₃)₄⁺", "ωB97M-V": 28.7, "PBE0-D3(BJ)": 30.3, "r²SCAN-D4": 28.7, "LC-ωPBE-D3(BJ)": 31.5, "ωB97M-V in C-PCM": 34.2}, {"member": "NH₂O⁻", "ωB97M-V": 31.4, "PBE0-D3(BJ)": 32.4, "r²SCAN-D4": 28.0, "LC-ωPBE-D3(BJ)": 35.9, "CCSD(T)": 38.5, "ωB97M-V in C-PCM": 32.3}, {"member": "H₂O₂, as an oxidant", "ωB97M-V": 97.2, "PBE0-D3(BJ)": 73.9, "r²SCAN-D4": 32.4, "LC-ωPBE-D3(BJ)": 116.1, "CCSD(T)": 94.4, "ωB97M-V in C-PCM": 104.0}, {"member": "HO₂⁻, as an oxidant", "ωB97M-V": 36.1, "PBE0-D3(BJ)": 36.6, "r²SCAN-D4": 30.9, "LC-ωPBE-D3(BJ)": 59.7, "CCSD(T)": 39.2, "ωB97M-V in C-PCM": 31.8}, {"member": "peracetic acid, as an oxidant", "ωB97M-V": 76.2, "PBE0-D3(BJ)": 57.3, "r²SCAN-D4": 22.6, "LC-ωPBE-D3(BJ)": 92.7, "ωB97M-V in C-PCM": 85.7}, {"member": "H₂O₂ with HF, as an oxidant", "ωB97M-V": 84.9, "PBE0-D3(BJ)": 70.2, "r²SCAN-D4": 39.3, "LC-ωPBE-D3(BJ)": 95.9, "CCSD(T)": 87.3, "ωB97M-V in C-PCM": 92.0}, {"member": "H₂O₂ with F⁻, as an oxidant", "ωB97M-V": 80.2, "PBE0-D3(BJ)": 58.7, "r²SCAN-D4": 36.0, "LC-ωPBE-D3(BJ)": 102.2, "CCSD(T)": 74.0, "ωB97M-V in C-PCM": 71.0}, {"member": "H₂O₂ with NH₃, as an oxidant", "ωB97M-V": 55.9, "PBE0-D3(BJ)": 34.1, "r²SCAN-D4": 24.0, "LC-ωPBE-D3(BJ)": 76.1, "CCSD(T)": 40.7, "ωB97M-V in C-PCM": 62.7}, {"member": "H₂O₂ with HCl, as an oxidant", "ωB97M-V": 102.5, "PBE0-D3(BJ)": 89.1, "r²SCAN-D4": 56.9, "LC-ωPBE-D3(BJ)": 120.1, "CCSD(T)": 100.8, "ωB97M-V in C-PCM": 109.7}, {"member": "peracetic acid with HF, as an oxidant", "ωB97M-V": 77.7, "PBE0-D3(BJ)": 58.4, "r²SCAN-D4": 26.9, "LC-ωPBE-D3(BJ)": 91.1, "ωB97M-V in C-PCM": 88.1}, {"member": "H₂SO₅, as an oxidant", "ωB97M-V": 97.1, "PBE0-D3(BJ)": 80.9, "r²SCAN-D4": 53.8, "LC-ωPBE-D3(BJ)": 110.7, "ωB97M-V in C-PCM": 112.2}, {"member": "ClO⁻, as an oxidant", "ωB97M-V": 40.2, "PBE0-D3(BJ)": 39.5, "r²SCAN-D4": 33.9, "LC-ωPBE-D3(BJ)": 62.9, "CCSD(T)": 41.5, "ωB97M-V in C-PCM": 36.8}]}, {"quantity": "the free energy of the whole reaction with the neutral reagent, between separate molecules with no explicit water at 25 °C, in kJ/mol", "methods_and_checks": ["Each cluster is a free molecule, whose name gives the bond that breaks after a dash, or as atoms 1 and 2 of its SMILES, and one step's rate isn't a film's etch rate. The functionals' values are def2-TZVPD single points by PySCF 2.15.1, in SMD water unless another continuum is named, on B3LYP-D4's structures, which a learned potential proposed, and with B3LYP-D4's vibrations. Any CCSD(T) is Psi4 1.11's DLPNO, with MP2's correction to the basis limit and ωB97M-V's solvation. The separate reactants are the cluster alone, and the etchant with its waters, each at 1 mol/L but for water, which is pure.", "Against eight measured equilibria, ωB97M-V's net reactions are 28 kJ/mol (109%) too favourable for the four in which HF replaces a borate's OH, and 6 (47%) off on average for the rest.", {"for": ["HF"], "about": "Against the NBS tables (Wagman et al., J. Phys. Chem. Ref. Data 11, Suppl. 2, 1982), ωB97M-V in SMD hydrates a lone HF 14 kJ/mol (43%) too weakly, and a water 4 kJ/mol (16%) too strongly, which by itself makes the side with HF too high."}], "members": [{"member": "water", "ωB97M-V": -97.5, "PBE0-D3(BJ)": -89.7, "r²SCAN-D4": -102.9, "LC-ωPBE-D3(BJ)": -93.2, "CCSD(T)": -96.3, "ωB97M-V in C-PCM": -105.3}, {"member": "HF", "ωB97M-V": -122.0, "PBE0-D3(BJ)": -112.6, "r²SCAN-D4": -129.6, "LC-ωPBE-D3(BJ)": -115.4, "CCSD(T)": -121.9, "ωB97M-V in C-PCM": -126.8}, {"member": "H₂O₂, as an oxidant", "ωB97M-V": -455.0, "PBE0-D3(BJ)": -448.0, "r²SCAN-D4": -452.1, "LC-ωPBE-D3(BJ)": -455.2, "CCSD(T)": -466.6, "ωB97M-V in C-PCM": -452.8}, {"member": "peracetic acid, as an oxidant", "ωB97M-V": -458.3, "PBE0-D3(BJ)": -449.0, "r²SCAN-D4": -445.9, "LC-ωPBE-D3(BJ)": -459.6, "CCSD(T)": -467.3, "ωB97M-V in C-PCM": -454.2}, {"member": "H₂SO₅, as an oxidant", "ωB97M-V": -477.2, "PBE0-D3(BJ)": -470.0, "r²SCAN-D4": -466.7, "LC-ωPBE-D3(BJ)": -480.9, "CCSD(T)": -486.5, "ωB97M-V in C-PCM": -474.1}], "agreement": {"margin": 4.0, "all methods": {"on_each_member's_sign": {"agree": 5, "disagree": 0}, "on_each_pair's_order": {"agree": 9, "disagree": 1}}, "PBE0-D3(BJ) against ωB97M-V": {"on_each_member's_sign": {"agree": 5, "disagree": 0}, "on_each_pair's_order": {"agree": 9, "disagree": 0, "too_close_to_tell": 1}, "mean_difference": 8.14, "mean_absolute_difference_as_percent_of_the_mean_size": 2.5, "mean_absolute_difference_in_changes_between_members_as_percent_of_their_mean_size": 0.6}, "r²SCAN-D4 against ωB97M-V": {"on_each_member's_sign": {"agree": 5, "disagree": 0}, "on_each_pair's_order": {"agree": 9, "disagree": 0, "too_close_to_tell": 1}, "mean_difference": 2.56, "mean_absolute_difference_as_percent_of_the_mean_size": 2.4, "mean_absolute_difference_in_changes_between_members_as_percent_of_their_mean_size": 5.1}, "LC-ωPBE-D3(BJ) against ωB97M-V": {"on_each_member's_sign": {"agree": 5, "disagree": 0}, "on_each_pair's_order": {"agree": 9, "disagree": 0, "too_close_to_tell": 1}, "mean_difference": 1.14, "mean_absolute_difference_as_percent_of_the_mean_size": 1.0, "mean_absolute_difference_in_changes_between_members_as_percent_of_their_mean_size": 2.4}, "CCSD(T) against ωB97M-V": {"on_each_member's_sign": {"agree": 5, "disagree": 0}, "on_each_pair's_order": {"agree": 9, "disagree": 0, "too_close_to_tell": 1}, "mean_difference": -5.72, "mean_absolute_difference_as_percent_of_the_mean_size": 1.9, "mean_absolute_difference_in_changes_between_members_as_percent_of_their_mean_size": 3.2}, "ωB97M-V in C-PCM against ωB97M-V": {"on_each_member's_sign": {"agree": 5, "disagree": 0}, "on_each_pair's_order": {"agree": 9, "disagree": 0, "too_close_to_tell": 1}, "mean_difference": -0.64, "mean_absolute_difference_as_percent_of_the_mean_size": 1.4, "mean_absolute_difference_in_changes_between_members_as_percent_of_their_mean_size": 2.9}}}]}